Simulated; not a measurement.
{"formula": "Cs2K2NaReO6", "space_group": "C2/m", "property": "orbital make-up of the electronic states", "method": {"name": "r²SCAN, with Löwdin's projections of the states", "program": "our DFT code", "known_error": "In our tests on 61 crystals, our DFT code and VASP agreed within 0.05 eV on a centre and 1 point on a share nine times in ten, but another choice of orbitals often changes a share by 10 to 60% of itself, and typically moves a centre by 0.1 eV, or by 0.3 for an early metal's d and 0.7 for a metal's p."}, "notes": ["Our DFT code projects the states on free atoms' orbitals, made orthogonal by Löwdin's method, and our own script averages over energy, so counts and shares are approximate.", "A shell's centre is the mean energy of the middle 80% of its filled states, over all its element's atoms, and its marks are the means around their 10% and 90% points. Its count includes its share of the bonds, so a formally empty shell has one too.", "What a shell has below the lowest energy that is counted, as in the 2s bands of N, O and F, is left out, so its count can be short.", "Energies are from the valence-band top, and states are counted down to −12 eV, or −17 for Cs 5p and K 3p. A shell may have gaps between its marks, so its centre is a mean and needn't be a level. Weight in a distant band can pull a mark far out, and the centre too.", "The shares of the highest filled and the lowest empty state are means over any states that are degenerate with them. Those within 0.3 eV can differ, since a flatter band nearby can outweigh that state.", "The rest of the states lies in shells that aren't named, such as most elements' outer s, or in no orbital, as between the atoms. Most metals' empty p shells aren't projected on, so their neighbours' counts and shares take in part of that weight.", "The empty d shell of Cs isn't projected on, so the other atoms' shares take in part of that weight.", "These states are calculated without spin–orbit coupling, which would split Cs 5p and Re 5d.", "The remaining notes are on the crystal's structure and ground state.", "The gap in r²SCAN is typically 20 to 30% too narrow, by our tests."], "values": {"filled_shells": {"Cs 5p": {"electrons_per_atom": 5.9, "centre_eV": -7.62, "lower_mark_eV": -8.4, "upper_mark_eV": -6.4}, "K 3p": {"electrons_per_atom": 6.0, "centre_eV": -12.34, "lower_mark_eV": -12.6, "upper_mark_eV": -12.1}, "Re 5d": {"electrons_per_atom": 3.8, "centre_eV": -4.19, "lower_mark_eV": -4.6, "upper_mark_eV": -3.9}, "O 2p": {"electrons_per_atom": 5.0, "centre_eV": -1.59, "lower_mark_eV": -4.3, "upper_mark_eV": -0.1}}, "shares_within_0.3_eV_of_the_valence_band_top_percent": {"O 2p": 97, "the rest": 3}, "shares_within_0.3_eV_of_the_conduction_band_bottom_percent": {"Re 5d": 49, "O 2p": 30, "the rest": 22}, "shares_of_the_highest_filled_state_percent": {"O 2p": 98, "the rest": 2}, "shares_of_the_lowest_empty_state_percent": {"Re 5d": 46, "O 2p": 24, "the rest": 30}}, "structure": {"cell": {"a": 6.363, "b": 11.287, "c": 6.784, "beta": 118.45}, "sites": [["Cs", "4g", 0, 0.3279, 0], ["K", "4h", 0, 0.1685, 0.5], ["Na", "2a", 0, 0, 0], ["Re", "2d", 0, 0.5, 0.5], ["O", "4i", 0.3256, 0, 0.6581], ["O", "8j", 0.2092, 0.3819, 0.6976]], "relaxed_in": "r²SCAN", "starting_structure": "a calculated one from the Open Quantum Materials Database"}, "ground_state": {"method": "r²SCAN", "program": "our DFT code", "energy_above_hull_meV_per_atom": 38, "magnetic_order": "none"}, "notes_on_the_results": {"notes": ["The highest energy at which Cs 5p holds most of the states is −6.93 eV, and the next band begins 2.20 eV above that. The highest energy at which K 3p holds most of the states is −12.08 eV, and the next band begins 3.45 eV above that."]}, "run_times": {"this_property": ["Our DFT code, r²SCAN single point with density of states (12 atoms, 5×5×5 k-mesh, 1,210-point k-mesh for the density of states): 41 s on 16 vCPUs (Intel Xeon)."]}}